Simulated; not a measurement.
{"formula": "Ca2Pd3Bi5", "space_group": "Cmc2_1", "property": "relaxed structure and formation energy", "method": {"name": "r²SCAN+rVV10", "program": "dft"}, "notes": ["A learned potential took the relaxation's first steps, and DFT finished it. No distortion of lower symmetry was looked for, except any that an order of spins or orbitals brings, so the crystal may be unstable against one.", "The values with spin–orbit coupling rest on a further run, with no atom moved. All the others leave it out. In our tests on four compounds of Pb, formation energies lay 0.12 eV per atom below measured enthalpies on average without the coupling, and 0.03 below with it.", "The hull is built from a list of measured and predicted phases of these elements, in the same method. Most of those were relaxed by a learned potential and then loosely by DFT, which in a few left the potential's cell as it was.", "In our tests the cohesive energies of 22 transition metals missed by 0.4 eV per atom on average, and a compound carries its elements' errors in proportion.", "Without spin–orbit coupling, which lowers free atoms of Tl, Pb, Bi and Po, the cohesive energy is too high.", "The states at the Fermi level are averaged over about 0.1 eV.", "A label such as Ca1 counts that element's sites, in the structure's order.", "The formation energy is relative to fcc Ca, fcc Pd (ferromagnetic in r²SCAN+rVV10, unlike the real metal; the moments lower that metal by about 10 meV per Pd atom) and rhombohedral Bi.", "Our list of phases has no other structure of this formula, so none was compared."], "structure": {"cell": {"a": 4.597, "b": 27.573, "c": 7.838}, "sites": [["Ca", "4a", 0, 0.0234, 0], ["Ca", "4a", 0, 0.33, 0.0336], ["Pd", "4a", 0, 0.1051, 0.7424], ["Pd", "4a", 0, 0.2709, 0.5335], ["Pd", "4a", 0, 0.451, 0.7848], ["Bi", "4a", 0, 0.0972, 0.3714], ["Bi", "4a", 0, 0.2047, 0.8193], ["Bi", "4a", 0, 0.2097, 0.2431], ["Bi", "4a", 0, 0.3814, 0.4996], ["Bi", "4a", 0, 0.4538, 0.1714]], "relaxed_in": "r²SCAN+rVV10", "before_relaxation": {"source": "a calculated one from the Alexandria database", "space_group": "Cmc2_1", "cell": {"a": 4.665, "b": 28.156, "c": 7.855}, "sites": [["Ca", "4a", 0, 0.0234, 0], ["Ca", "4a", 0, 0.3313, 0.0418], ["Pd", "4a", 0, 0.1058, 0.747], ["Pd", "4a", 0, 0.2719, 0.5439], ["Pd", "4a", 0, 0.4528, 0.7856], ["Bi", "4a", 0, 0.0963, 0.3687], ["Bi", "4a", 0, 0.2047, 0.8283], ["Bi", "4a", 0, 0.2099, 0.2535], ["Bi", "4a", 0, 0.3801, 0.5078], ["Bi", "4a", 0, 0.4525, 0.1717]]}}, "values": {"formation_energy_eV_per_atom": -0.526, "energy_above_hull_meV_per_atom": 49, "cohesive_energy_eV_per_atom": 3.58, "band_gap_eV": 0.0, "states_at_fermi_level_per_eV_per_atom": 0.36, "unenhanced_sommerfeld_coefficient_mJ_per_K2_per_mol_of_atoms": 0.84, "density_g_per_cm3": 9.66, "volume_Å3_per_atom": 24.84, "magnetic_order": "none", "formation_energy_with_spin_orbit_eV_per_atom": -0.495, "band_gap_with_spin_orbit_eV": 0.0, "states_at_fermi_level_with_spin_orbit_per_eV_per_atom": 0.37, "dimensions_of_bonding": 3, "is_polar": true, "nearest_neighbours_Å": {"Pd–Bi": 2.74, "Ca–Pd": 3.03, "Ca–Bi": 3.28}, "neighbours": {"Ca1": "5 Pd (1 at 3.03, 2 at 3.28 and 2 at 3.48 Å) and 8 Bi at 3.28 to 3.55 Å", "Ca2": "10 Bi at 3.31 to 3.92 Å and 5 Pd (2 at 3.34, 2 at 3.61 and 1 at 3.87 Å) [1 more Bi at 4.42 Å]", "Pd1": "6 Bi at 2.81 to 3.08 Å and 3 Ca (1 at 3.03 and 2 at 3.34 Å)", "Pd2": "7 Bi at 2.83 to 3.06 Å and 2 Ca at 3.61 Å", "Pd3": "5 Bi at 2.74 to 3.03 Å and 4 Ca (2 at 3.28 and 2 at 3.48 Å)", "Bi1": "3 Pd (2 at 2.74 and 1 at 2.92 Å), 1 Bi at 3.26 Å and 4 Ca (2 at 3.31, 1 at 3.47 and 1 at 3.55 Å)", "Bi2": "4 Pd (1 at 2.81, 1 at 2.89 and 2 at 2.92 Å), 5 Bi (1 at 3.33, 2 at 3.35 and 2 at 3.59 Å) and 3 Ca (2 at 3.35 and 1 at 3.84 Å)", "Bi3": "3 Pd (1 at 2.83 and 2 at 2.88 Å), 4 Bi (1 at 3.26, 1 at 3.33 and 2 at 3.35 Å) and 3 Ca (2 at 3.41 and 1 at 3.70 Å)", "Bi4": "4 Pd (1 at 2.95, 1 at 3.06 and 2 at 3.08 Å), 3 Bi (1 at 3.26 and 2 at 3.59 Å) and 3 Ca (2 at 3.49 and 1 at 3.92 Å) [4 more Bi at 3.76 to 3.90 Å]", "Bi5": "4 Pd (1 at 2.77, 2 at 2.87 and 1 at 3.03 Å), 3 Bi (1 at 3.26 and 2 at 3.58 Å) and 5 Ca (2 at 3.28, 2 at 3.51 and 1 at 3.58 Å)"}, "lowest_mixture_of_other_formulas": [{"formula": "Ca3Pd4Bi8", "space_group": "Pbam", "share_of_atoms": 0.75, "formation_energy_eV_per_atom": -0.562, "structure_is_from": "the Materials Project"}, {"formula": "CaPdBi", "space_group": "Pnma", "share_of_atoms": 0.15, "formation_energy_eV_per_atom": -0.823, "structure_is_from": "the Materials Project"}, {"formula": "PdBi", "space_group": "P6_3/mmc", "share_of_atoms": 0.1, "formation_energy_eV_per_atom": -0.306, "structure_is_from": "the Materials Project"}], "energy_above_that_mixture_meV_per_atom": 49}, "notes_on_the_results": {"notes": ["No lower state came from starting with parallel or opposed spins."], "on_the_method": {"known_error": "On compounds with a large volume per atom in our tests, it missed measured formation enthalpies by 0.06 eV per atom and volumes by 1.7% on average. Its competing phases and elements may have used any of our builds. Put on one zero, their energies agreed within 0.13 meV per atom in nine of ten, but about one magnetic run in fifty ended in another state."}}, "run_times": {"relaxation_and_ground_state": ["The learned potential PET-MAD, first guess at the structure, which DFT may not use (20 atoms): 15 s on 4 vCPUs (AMD EPYC).", "r²SCAN+rVV10 single point, 11 runs (20 atoms): from 28 s (80 k-points, light settings) to 3.0 min (80 k-points, spin-polarised, light settings) on 4 vCPUs, summing to 13 min.", "r²SCAN+rVV10 single point (20 atoms, 288 k-points): 4 s on one H100 GPU.", "r²SCAN+rVV10 relaxation (20 atoms, 80 k-points, 6 steps): 90 s on 4 vCPUs (AMD EPYC 9R45).", "r²SCAN+rVV10 single point with band energies (20 atoms, 135 k-points, bands at 118 k-points): 5 s on one H100 GPU.", "r²SCAN+rVV10 single point with density of states (20 atoms, 80 k-points, 640-point k-mesh for the density of states): 2.0 min on 4 vCPUs (AMD EPYC 9R45).", "r²SCAN+rVV10+SOC single point with density of states (20 atoms, 80 k-points, 640-point k-mesh for the density of states): 3.5 min on 16 vCPUs (AMD EPYC).", "Together these used 2.0 vCPU-hours and 9 s of an H100."]}}